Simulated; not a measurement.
{"series": "Monolayers with Lu as an adatom", "what_changes": "the host", "about": "These values are gathered from the members' own records, and the series may have further members that aren't given here. A pair of members is compared in the methods that have both. The methods disagree on it if two put it in opposite orders, each by more than any stated margin, and it's otherwise too close to tell if one is within that margin. Signs are counted likewise. A percentage is null where the mean size is within the margin. Agreement between methods doesn't show that they're right.", "quantities": [{"quantity": "the neutral defect's formation energy, with every element from its own phase, in eV", "methods_and_checks": ["Plane-wave DFT, of single defects or pairs in free-standing monolayers, in cells of 72 to 252 sites at Γ, with no spin–orbit coupling. Each charge's lowest shape and spin was searched for, and charged cells are corrected to a lone defect. HSE06, r²SCAN+rVV10 and rev-vdW-DF2 are relaxed on their own lattices. The screened hybrid, whose exact exchange follows the sheet's screening, is a single point on HSE06's structure. X_Y is X on a site of Y, v a vacancy, ad an adatom and i an interstitial. The levels missed their lab check, by about 15% of the gap against 12 that were measured on substrates, and ordered those no better than chance. HSE06's type of doping was right in 24 of 26 cases. No formation energy was checked against a measurement."], "members": [{"member": "Lu_ad in MoS₂", "note": "At the charge 0, r²SCAN+rVV10 has another shape or spin than HSE06, and rev-vdW-DF2 starts from that. At the charge 0 the same atoms were 0.6 eV lower as another defect, in HSE06, which isn't counted.", "HSE06": 2.21, "r²SCAN+rVV10": 2.01, "rev-vdW-DF2": 2.04}, {"member": "Lu_ad in WS₂", "note": "At the charge 0 the same atoms were 0.6 eV lower as another defect, in HSE06, which isn't counted.", "HSE06": 2.74, "r²SCAN+rVV10": 2.74, "rev-vdW-DF2": 2.39}, {"member": "Lu_ad in WSe₂", "HSE06": 2.89, "r²SCAN+rVV10": 2.96, "rev-vdW-DF2": 2.61}, {"member": "Lu_ad in MoSe₂", "note": "At the charge 0 the same atoms were 0.8 eV lower as another defect, in HSE06, which isn't counted.", "HSE06": 2.4, "r²SCAN+rVV10": 2.5, "rev-vdW-DF2": 2.23}, {"member": "Lu_ad in MoTe₂", "HSE06": 2.4, "r²SCAN+rVV10": 2.69, "rev-vdW-DF2": 2.44}, {"member": "Lu_ad in h-BN", "note": "At the charge 0, r²SCAN+rVV10 has another shape or spin than HSE06, and rev-vdW-DF2 starts from that.", "HSE06": 3.76, "r²SCAN+rVV10": 3.94, "rev-vdW-DF2": 3.59}], "agreement": {"margin": 0.1, "all methods": {"on_each_member's_sign": {"agree": 6, "disagree": 0}, "on_each_pair's_order": {"agree": 13, "disagree": 0, "too_close_to_tell": 2}}, "r²SCAN+rVV10 against HSE06": {"on_each_member's_sign": {"agree": 6, "disagree": 0}, "on_each_pair's_order": {"agree": 13, "disagree": 0, "too_close_to_tell": 2}, "mean_difference": 0.0733, "mean_absolute_difference_as_percent_of_the_mean_size": 5.1, "mean_absolute_difference_in_changes_between_members_as_percent_of_their_mean_size": 31.6}, "rev-vdW-DF2 against HSE06": {"on_each_member's_sign": {"agree": 6, "disagree": 0}, "on_each_pair's_order": {"agree": 13, "disagree": 0, "too_close_to_tell": 2}, "mean_difference": -0.183, "mean_absolute_difference_as_percent_of_the_mean_size": 7.2, "mean_absolute_difference_in_changes_between_members_as_percent_of_their_mean_size": 23.8}}}, {"quantity": "the (+1/0) level, in eV above the middle of each method's own gap", "methods_and_checks": ["Plane-wave DFT, of single defects or pairs in free-standing monolayers, in cells of 72 to 252 sites at Γ, with no spin–orbit coupling. Each charge's lowest shape and spin was searched for, and charged cells are corrected to a lone defect. HSE06, r²SCAN+rVV10 and rev-vdW-DF2 are relaxed on their own lattices. The screened hybrid, whose exact exchange follows the sheet's screening, is a single point on HSE06's structure. X_Y is X on a site of Y, v a vacancy, ad an adatom and i an interstitial. The levels missed their lab check, by about 15% of the gap against 12 that were measured on substrates, and ordered those no better than chance. HSE06's type of doping was right in 24 of 26 cases. No formation energy was checked against a measurement."], "members": [{"member": "Lu_ad in MoS₂", "note": "HSE06's gap is 2.22 eV. At the charge 0, r²SCAN+rVV10 has another shape or spin than HSE06, and rev-vdW-DF2 starts from that. At the charge 0 the same atoms were 0.6 eV lower as another defect, in HSE06, which isn't counted.", "HSE06": 0.54, "screened hybrid": 0.46, "r²SCAN+rVV10": 0.2, "rev-vdW-DF2": 0.43}, {"member": "Lu_ad in WS₂", "note": "HSE06's gap is 2.36 eV. At the charge 0 the same atoms were 0.6 eV lower as another defect, in HSE06, which isn't counted.", "HSE06": 0.57, "screened hybrid": 0.43, "r²SCAN+rVV10": 0.38, "rev-vdW-DF2": 0.28}, {"member": "Lu_ad in WSe₂", "note": "HSE06's gap is 2.08 eV.", "HSE06": 0.39, "screened hybrid": 0.28, "r²SCAN+rVV10": 0.24, "rev-vdW-DF2": 0.16}, {"member": "Lu_ad in MoSe₂", "note": "HSE06's gap is 1.98 eV. At the charge 0 the same atoms were 0.8 eV lower as another defect, in HSE06, which isn't counted.", "HSE06": 0.33, "screened hybrid": 0.33, "r²SCAN+rVV10": 0.27, "rev-vdW-DF2": 0.2}, {"member": "Lu_ad in MoTe₂", "note": "HSE06's gap is 1.57 eV.", "HSE06": 0.1, "screened hybrid": 0.15, "r²SCAN+rVV10": 0.15, "rev-vdW-DF2": 0.18}, {"member": "Lu_ad in h-BN", "note": "HSE06's gap is 5.67 eV. At the charge 0, r²SCAN+rVV10 has another shape or spin than HSE06, and rev-vdW-DF2 starts from that.", "HSE06": -0.05, "screened hybrid": 0.12, "r²SCAN+rVV10": -0.44, "rev-vdW-DF2": -0.23}], "agreement": {"margin": 0.1, "all methods": {"on_each_member's_sign": {"agree": 4, "disagree": 1, "too_close_to_tell": 1}, "on_each_pair's_order": {"agree": 5, "disagree": 1, "too_close_to_tell": 9}}, "screened hybrid against HSE06": {"on_each_member's_sign": {"agree": 4, "disagree": 0, "too_close_to_tell": 2}, "on_each_pair's_order": {"agree": 11, "disagree": 0, "too_close_to_tell": 4}, "mean_difference": -0.0183, "mean_absolute_difference_as_percent_of_the_mean_size": 27.8, "mean_absolute_difference_in_changes_between_members_as_percent_of_their_mean_size": 47.1}, "r²SCAN+rVV10 against HSE06": {"on_each_member's_sign": {"agree": 4, "disagree": 0, "too_close_to_tell": 2}, "on_each_pair's_order": {"agree": 9, "disagree": 0, "too_close_to_tell": 6}, "mean_difference": -0.18, "mean_absolute_difference_as_percent_of_the_mean_size": 59.6, "mean_absolute_difference_in_changes_between_members_as_percent_of_their_mean_size": 68.8}, "rev-vdW-DF2 against HSE06": {"on_each_member's_sign": {"agree": 4, "disagree": 0, "too_close_to_tell": 2}, "on_each_pair's_order": {"agree": 9, "disagree": 0, "too_close_to_tell": 6}, "mean_difference": -0.143, "mean_absolute_difference_as_percent_of_the_mean_size": 51.5, "mean_absolute_difference_in_changes_between_members_as_percent_of_their_mean_size": 50.4}}}, {"quantity": "the (0/-1) level, in eV above the middle of each method's own gap", "methods_and_checks": ["Plane-wave DFT, of single defects or pairs in free-standing monolayers, in cells of 72 to 252 sites at Γ, with no spin–orbit coupling. Each charge's lowest shape and spin was searched for, and charged cells are corrected to a lone defect. HSE06, r²SCAN+rVV10 and rev-vdW-DF2 are relaxed on their own lattices. The screened hybrid, whose exact exchange follows the sheet's screening, is a single point on HSE06's structure. X_Y is X on a site of Y, v a vacancy, ad an adatom and i an interstitial. The levels missed their lab check, by about 15% of the gap against 12 that were measured on substrates, and ordered those no better than chance. HSE06's type of doping was right in 24 of 26 cases. No formation energy was checked against a measurement."], "members": [{"member": "Lu_ad in MoS₂", "note": "HSE06's gap is 2.22 eV. At the charge 0, r²SCAN+rVV10 has another shape or spin than HSE06, and rev-vdW-DF2 starts from that. At the charge -1, r²SCAN+rVV10 has another shape or spin than HSE06, and rev-vdW-DF2 starts from that. At the charge -1 the carrier is lower when spread over the cell in r²SCAN+rVV10, where a higher state that holds it is counted. At the charge 0 the same atoms were 0.6 eV lower as another defect, in HSE06, which isn't counted. At the charge -1 the same atoms were 1.0 eV lower as another defect, in r²SCAN+rVV10's rough search, which isn't counted.", "HSE06": 1.39, "screened hybrid": 1.38, "r²SCAN+rVV10": 1.27, "rev-vdW-DF2": 1.13}, {"member": "Lu_ad in WS₂", "note": "HSE06's gap is 2.36 eV. At the charge -1, r²SCAN+rVV10 has another shape or spin than HSE06, and rev-vdW-DF2 starts from that. At the charge -1 the carrier is lower when spread over the cell in HSE06, where a higher state that holds it is counted. At the charge 0 the same atoms were 0.6 eV lower as another defect, in HSE06, which isn't counted.", "HSE06": 1.53, "screened hybrid": 1.51, "r²SCAN+rVV10": 1.37, "rev-vdW-DF2": 1.26}, {"member": "Lu_ad in WSe₂", "note": "HSE06's gap is 2.08 eV.", "HSE06": 1.18, "screened hybrid": 1.18, "r²SCAN+rVV10": 1.13, "rev-vdW-DF2": 0.99}, {"member": "Lu_ad in MoSe₂", "note": "HSE06's gap is 1.98 eV. In HSE06 and the screened hybrid the perfect sheet's own level for trapped electrons is deeper than this one or within 0.2 eV of it, so in this step the defect holds them little better, if at all. At the charge -1, r²SCAN+rVV10 has another shape or spin than HSE06, and rev-vdW-DF2 starts from that. At the charge 0 the same atoms were 0.8 eV lower as another defect, in HSE06, which isn't counted.", "HSE06": 1.07, "screened hybrid": 1.1, "r²SCAN+rVV10": 1.06, "rev-vdW-DF2": 1.01}, {"member": "Lu_ad in MoTe₂", "note": "HSE06's gap is 1.57 eV. In HSE06 and the screened hybrid the perfect sheet's own level for trapped electrons is deeper than this one or within 0.2 eV of it, so in this step the defect holds them little better, if at all.", "HSE06": 0.66, "screened hybrid": 0.73, "r²SCAN+rVV10": 0.71, "rev-vdW-DF2": 0.75}, {"member": "Lu_ad in h-BN", "note": "HSE06's gap is 5.67 eV. At the charge 0, r²SCAN+rVV10 has another shape or spin than HSE06, and rev-vdW-DF2 starts from that.", "HSE06": 2.7, "screened hybrid": 3.02, "r²SCAN+rVV10": 2.44, "rev-vdW-DF2": 2.35}], "agreement": {"margin": 0.1, "all methods": {"on_each_member's_sign": {"agree": 6, "disagree": 0}, "on_each_pair's_order": {"agree": 13, "disagree": 0, "too_close_to_tell": 2}}, "screened hybrid against HSE06": {"on_each_member's_sign": {"agree": 6, "disagree": 0}, "on_each_pair's_order": {"agree": 14, "disagree": 0, "too_close_to_tell": 1}, "mean_difference": 0.065, "mean_absolute_difference_as_percent_of_the_mean_size": 5.3, "mean_absolute_difference_in_changes_between_members_as_percent_of_their_mean_size": 16.7}, "r²SCAN+rVV10 against HSE06": {"on_each_member's_sign": {"agree": 6, "disagree": 0}, "on_each_pair's_order": {"agree": 13, "disagree": 0, "too_close_to_tell": 2}, "mean_difference": -0.0917, "mean_absolute_difference_as_percent_of_the_mean_size": 7.6, "mean_absolute_difference_in_changes_between_members_as_percent_of_their_mean_size": 17.6}, "rev-vdW-DF2 against HSE06": {"on_each_member's_sign": {"agree": 6, "disagree": 0}, "on_each_pair's_order": {"agree": 14, "disagree": 0, "too_close_to_tell": 1}, "mean_difference": -0.173, "mean_absolute_difference_as_percent_of_the_mean_size": 14.3, "mean_absolute_difference_in_changes_between_members_as_percent_of_their_mean_size": 24.6}}}]}